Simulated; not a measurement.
{"formula": "BaMn2FeH8", "space_group": "P-3", "property": "refractive index and optical absorption", "method": {"name": "r²SCAN by independent particles, moved to HSE06's gap, without excitons, local fields, phonons or spin–orbit coupling", "program": "dft", "known_error": "In our test on pyrite, in which so large a shift was set by d levels, this method put the edge of absorption over 1 eV too high."}, "notes": ["In a magnet one shift for all transitions is crude, and those within an ion's own shell, which colour many such crystals, are missing.", "The onsets share the error of HSE06's gap. In our tests on 44 magnetic insulators of 3d metals, HSE06 missed the measured gap, mostly an edge of absorption, by 0.7 eV on average, and was usually too wide.", "The remaining notes are on the crystal's structure and ground state.", "r²SCAN can choose the wrong magnetic order, or give one to a crystal that really has none."], "caution": "Some of these results are doubtful; see the notes after them.", "structure": {"cell": {"a": 4.529, "c": 6.798}, "sites": [["Ba", "1a", 0, 0, 0], ["Mn", "2d", "1/3", "2/3", 0.4019], ["Fe", "1b", 0, 0, 0.5], ["H", "2d", "1/3", "2/3", 0.1267], ["H", "6g", 0.0936, 0.3169, 0.6356]], "relaxed_in": "r²SCAN", "starting_structure": "a calculated one from the Alexandria database"}, "values": {"refractive_index_at_long_wavelengths": 2.26, "electronic_permittivity": 5.1, "refractive_index_at_589_nm": 2.38, "refractive_index_at_589_nm_by_polarisation": {"across c": 2.44, "along c": 2.28}, "birefringence_at_long_wavelengths": 0.129, "birefringence_at_589_nm": 0.158, "abbe_number": 12, "onset_of_direct_absorption_at_1_per_μm_eV": 3.19, "onset_above_band_gap_eV": 0.26, "onset_of_direct_absorption_at_10_per_μm_eV": 3.46, "direct_absorption_at_589_nm_per_μm": 0, "efficiency_of_an_ideal_solar_cell_0.5_μm_thick_by_direct_absorption_percent": 2.5}, "ground_state": {"method": "r²SCAN", "program": "dft", "energy_above_hull_meV_per_atom": 0, "magnetic_order": "antiferromagnetic"}, "notes_on_the_results": {"notes": ["The shift to HSE06's gap, of 1.38 eV, is probably set by d or f levels. It would then be false for the other transitions, and this spectrum far from the real one.", "Every transition is moved up by 1.38 eV, which makes the least direct gap 3.19 eV, as in HSE06. The band gap in HSE06 is 2.94 eV, and without phonons nothing is absorbed between the two.", "The transition across r²SCAN's least direct gap, at M, is weak: its Kane energy 2|p|²/m is 0.14 eV, as a mean over polarisations (0.08 across c and 0.26 along c). No transition at that point up to 3.0 eV higher has a mean Kane energy of 1 eV.", "The polarisations' onsets lie close together: their spread, from where one reaches 1 per μm to where all do, is 0.02 eV.", "Up to 10 eV, the mean ε₂, smoothed by 0.1 eV, has peaks of 6.2 at 4.6 eV, 4.6 at 6.0 eV and 5.7 at 8.5 eV.", "Sunlight (AM1.5G) offers 2.2 mA/cm² above the band gap of 2.94 eV, of which a film 500 nm thick on a mirror, with no reflection at its front, absorbs 1.1 by direct transitions. With only the radiative loss of a perfect absorber with that gap, a film's efficiency would be 2.5%.", "If this gap lies between the filled and the empty d levels of Fe, HSE06 may overstate it, since in pyrite it sets such levels over 1 eV farther apart than GW does (Zhang and Jiang, 2021, Front. Chem. 9, 747972). The onsets would then be too high, and the index too low.", "The remaining notes are on the crystal's structure and ground state.", "Without a U, the gap in r²SCAN of a compound with moments on an open d shell can be several times too narrow."]}, "run_times": {"this_property": ["HSE06 single point with band energies (12 atoms, 75 k-points, bands at 4 k-points, spin-polarised): 35 s on 16 vCPUs (Intel Xeon).", "r²SCAN single point with independent-particle optics (12 atoms, 384 k-points, 82 bands, k·p interpolation between the k-points, spin-polarised): 74 s on 16 vCPUs (Intel Xeon).", "r²SCAN single point with independent-particle optics (12 atoms, 384 k-points, 1 k-point for the optics, 37 empty bands, spin-polarised): 44 s on 16 vCPUs (Intel Xeon).", "Together these used 41 vCPU-minutes."]}}